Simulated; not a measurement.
{"material": "amorphous Al₀.₇Mg₀.₃O₁.₃₅ on GaN", "family": "amorphous insulators on GaN and silicon carbide", "design": {"channel": "GaN", "host": "Al", "guest": "Mg", "share": 0.3, "nitrogen": 0}, "what": "one periodic stack of amorphous Al₀.₇Mg₀.₃O₁.₃₅ and GaN(0001), with two interfaces", "formula": "Al40Ga120Mg17H18N120O86", "method": "Quenched from the melt with the learned potential PET-MAD, and partly relaxed in r²SCAN with the channel's inner planes held. The barriers use this stack's line-up, HSE06 edges for the channel, and dielectric-dependent PBE0 edges for the vibrating glass. The channel is two mirrored halves, whose backs are capped with hydrogen and face each other across a gap.", "check_against_measurements": {"summary": "Barriers for holes were compared with 18 photoemission values from three groups, mostly of simple oxides on GaN. A change of insulator within one group's values was 0.63 eV off, against 1.03 eV for predicting no change, but among the metal oxides alone it was hardly better than predicting no change. Barriers for electrons failed the same check (1.6 eV off, no better than no change), and oxynitrides, the interface's own dipole and the other properties are unchecked.", "properties": {"barrier for holes": {"bar": "missed, with an error in a change of 0.63 eV, where 0.5 was allowed and predicting no change gives 1.03", "least_change_taken_as_resolved": "0.65 eV"}}, "failed": {"barrier for electrons": "an error in a change of 1.63 eV, against a bar of 0.50 and 1.60 for predicting no change"}}, "known_limit": "Against 12 measured cases on GaN and SiC, ten of this method's conduction edges were within about 0.8 eV, as often high as low. MgO's was about 3 eV too low, and that of an oxide of Al and Ti 1.5 eV too high. So a change in the barrier for electrons between insulators was no better than predicting none.", "caveats": ["By our own rule, a cell is partly crystallised if its cations' strongest Bragg peak is over half a perfect crystal's. Glassy ones have 0.15 to 0.4 of it, and some lie between.", "The hybrid's gaps of these glasses can miss those of real films by about 2 eV either way. Silica's is 9.9 eV against a measured 8.9 (Afanas'ev and Stesmans, 2000), and MgO's barriers on GaN are 2.3 eV for holes and 0.1 for electrons, against a measured 1.2 and 2.8 (Supardan and colleagues, 2019)."], "against_photoemission": "This very pair wasn't compared. In the check's Al₂O₃ on GaN, the insulator's conduction edge over the channel's valence edge is 0.13 eV above the median of 3 series of measurements (whose values span 0.8 eV), and the barrier for holes is within 0.1 eV of the median of 2 series of measurements (whose values span 0.8 eV). This design may miss by another amount.", "quench_ps": 13.8, "partly_crystallised": false, "strongest_bragg_peak_of_the_cations": 0.263, "barriers_ev": {"electrons": 1.692, "holes": 2.11}, "r2scan_gap_at_one_k_point_ev": 1.659, "largest_force_left_ev_angstrom": 0.071, "structure_from_learned_potential": {"lattice_angstrom": [[9.567, 5.524, 0.0], [-9.567, 5.524, 0.0], [0.0, 0.0, 45.751]], "sites_fractional": [["Ga", 0.9899, 0.4944, 0.6128], ["Ga", 0.1611, 0.8259, 0.6121], ["Ga", 0.9954, 0.9948, 0.6131], ["Ga", 0.1631, 0.3299, 0.613], ["Ga", 0.3284, 0.6604, 0.6114], ["Ga", 0.3264, 0.1621, 0.6139], ["Ga", 0.4948, 0.4969, 0.6118], ["Ga", 0.6587, 0.8289, 0.6103], ["Ga", 0.4931, 0.9949, 0.6112], ["Ga", 0.6617, 0.3318, 0.6122], ["Ga", 0.8249, 0.658, 0.6128], ["Ga", 0.8294, 0.1601, 0.6135], ["N", 0.1605, 0.6596, 0.5991], ["N", 0.3258, 0.9968, 0.5994], ["N", 0.1622, 0.1625, 0.5993], ["N", 0.3279, 0.4946, 0.5981], ["N", 0.4918, 0.8294, 0.5976], ["N", 0.4923, 0.3275, 0.5995], ["N", 0.6611, 0.6624, 0.5982], ["N", 0.8299, 0.9946, 0.5985], ["N", 0.6618, 0.1633, 0.5994], ["N", 0.8268, 0.4944, 0.5977], ["N", 0.9943, 0.8269, 0.6], ["N", 0.996, 0.3298, 0.6001], ["Ga", 0.1657, 0.6655, 0.5563], ["Ga", 0.3324, 0.0002, 0.5563], ["Ga", 0.1664, 0.1663, 0.5566], ["Ga", 0.3327, 0.4992, 0.5559], ["Ga", 0.499, 0.8329, 0.5555], ["Ga", 0.499, 0.3324, 0.5565], ["Ga", 0.6663, 0.666, 0.5559], ["Ga", 0.8333, 0.9997, 0.5562], ["Ga", 0.6667, 0.1666, 0.5565], ["Ga", 0.8327, 0.4995, 0.5558], ["Ga", 0.999, 0.8325, 0.5567], ["Ga", 0.9996, 0.3329, 0.5568], ["N", 0.0, 0.5, 0.5425], ["N", 0.1667, 0.8333, 0.5425], ["N", 0.0, 0.0, 0.5425], ["N", 0.1667, 0.3333, 0.5425], ["N", 0.3333, 0.6667, 0.5425], ["N", 0.3333, 0.1667, 0.5425], ["N", 0.5, 0.5, 0.5425], ["N", 0.6667, 0.8333, 0.5425], ["N", 0.5, 0.0, 0.5425], ["N", 0.6667, 0.3333, 0.5425], ["N", 0.8333, 0.6667, 0.5425], ["N", 0.8333, 0.1667, 0.5425], ["Ga", 0.0, 0.5, 0.4997], ["Ga", 0.1667, 0.8333, 0.4997], ["Ga", 0.0, 0.0, 0.4997], ["Ga", 0.1667, 0.3333, 0.4997], ["Ga", 0.3333, 0.6667, 0.4997], ["Ga", 0.3333, 0.1667, 0.4997], ["Ga", 0.5, 0.5, 0.4997], ["Ga", 0.6667, 0.8333, 0.4997], ["Ga", 0.5, 0.0, 0.4997], ["Ga", 0.6667, 0.3333, 0.4997], ["Ga", 0.8333, 0.6667, 0.4997], ["Ga", 0.8333, 0.1667, 0.4997], ["N", 0.1667, 0.6667, 0.4857], ["N", 0.3333, 1.0, 0.4857], ["N", 0.1667, 0.1667, 0.4857], ["N", 0.3333, 0.5, 0.4857], ["N", 0.5, 0.8333, 0.4857], ["N", 0.5, 0.3333, 0.4857], ["N", 0.6667, 0.6667, 0.4857], ["N", 0.8333, 1.0, 0.4857], ["N", 0.6667, 0.1667, 0.4857], ["N", 0.8333, 0.5, 0.4857], ["N", 0.0, 0.8333, 0.4857], ["N", 1.0, 0.3333, 0.4857], ["Ga", 0.1667, 0.6667, 0.443], ["Ga", 0.3333, 1.0, 0.443], ["Ga", 0.1667, 0.1667, 0.443], ["Ga", 0.3333, 0.5, 0.443], ["Ga", 0.5, 0.8333, 0.443], ["Ga", 0.5, 0.3333, 0.443], ["Ga", 0.6667, 0.6667, 0.443], ["Ga", 0.8333, 1.0, 0.443], ["Ga", 0.6667, 0.1667, 0.443], ["Ga", 0.8333, 0.5, 0.443], ["Ga", 0.0, 0.8333, 0.443], ["Ga", 1.0, 0.3333, 0.443], ["N", 0.0, 0.5, 0.429], ["N", 0.1667, 0.8333, 0.429], ["N", 0.0, 0.0, 0.429], ["N", 0.1667, 0.3333, 0.429], ["N", 0.3333, 0.6667, 0.429], ["N", 0.3333, 0.1667, 0.429], ["N", 0.5, 0.5, 0.429], ["N", 0.6667, 0.8333, 0.429], ["N", 0.5, 0.0, 0.429], ["N", 0.6667, 0.3333, 0.429], ["N", 0.8333, 0.6667, 0.429], ["N", 0.8333, 0.1667, 0.429], ["Ga", 0.0, 0.5, 0.3862], ["Ga", 0.1667, 0.8333, 0.3862], ["Ga", 0.0, 0.0, 0.3862], ["Ga", 0.1667, 0.3333, 0.3862], ["Ga", 0.3333, 0.6667, 0.3862], ["Ga", 0.3333, 0.1667, 0.3862], ["Ga", 0.5, 0.5, 0.3862], ["Ga", 0.6667, 0.8333, 0.3862], ["Ga", 0.5, 0.0, 0.3862], ["Ga", 0.6667, 0.3333, 0.3862], ["Ga", 0.8333, 0.6667, 0.3862], ["Ga", 0.8333, 0.1667, 0.3862], ["N", 0.1667, 0.6667, 0.3722], ["N", 0.3333, 1.0, 0.3722], ["N", 0.1667, 0.1667, 0.3722], ["N", 0.3333, 0.5, 0.3722], ["N", 0.5, 0.8333, 0.3722], ["N", 0.5, 0.3333, 0.3722], ["N", 0.6667, 0.6667, 0.3722], ["N", 0.8333, 1.0, 0.3722], ["N", 0.6667, 0.1667, 0.3722], ["N", 0.8333, 0.5, 0.3722], ["N", 0.0, 0.8333, 0.3722], ["N", 1.0, 0.3333, 0.3722], ["H", 0.3333, 1.0, 0.3499], ["H", 0.1667, 0.1667, 0.3499], ["H", 0.3333, 0.5, 0.3499], ["H", 0.5, 0.8333, 0.3499], ["H", 0.6667, 0.6667, 0.3499], ["H", 0.6667, 0.1667, 0.3499], ["H", 0.8333, 0.5, 0.3499], ["H", 0.0, 0.8333, 0.3499], ["H", 1.0, 0.3333, 0.3499], ["Ga", 0.0096, 0.5023, 0.0008], ["Ga", 0.1802, 0.8395, 0.0006], ["Ga", 0.0103, 0.0069, 0.0002], ["Ga", 0.1762, 0.3331, 0.9992], ["Ga", 0.3402, 0.6715, 0.999], ["Ga", 0.3423, 0.1671, 0.0011], ["Ga", 0.5129, 0.5092, 0.9982], ["Ga", 0.6798, 0.8377, 0.9992], ["Ga", 0.5047, 0.999, 0.9988], ["Ga", 0.6776, 0.3377, 0.0003], ["Ga", 0.8428, 0.6699, 0.0029], ["Ga", 0.8377, 0.1682, 0.9962], ["N", 0.1737, 0.6702, 0.0144], ["N", 0.3431, 0.0031, 0.0154], ["N", 0.1765, 0.1692, 0.0147], ["N", 0.3431, 0.5047, 0.0129], ["N", 0.5106, 0.835, 0.0131], ["N", 0.5094, 0.3396, 0.013], ["N", 0.6763, 0.6719, 0.0144], ["N", 0.8422, 0.0061, 0.0131], ["N", 0.6716, 0.1677, 0.0127], ["N", 0.8418, 0.502, 0.015], ["N", 0.0098, 0.8389, 0.0145], ["N", 0.005, 0.3318, 0.0129], ["Ga", 0.1676, 0.6672, 0.0568], ["Ga", 0.3345, 0.0003, 0.0572], ["Ga", 0.1678, 0.1672, 0.0569], ["Ga", 0.3348, 0.5008, 0.0559], ["Ga", 0.5013, 0.8336, 0.0561], ["Ga", 0.5014, 0.3347, 0.0562], ["Ga", 0.667, 0.6674, 0.0569], ["Ga", 0.8345, 0.0014, 0.056], ["Ga", 0.6673, 0.1662, 0.0559], ["Ga", 0.8344, 0.4998, 0.0573], ["Ga", 0.0018, 0.8348, 0.0569], ["Ga", 0.0, 0.332, 0.0559], ["N", 0.0, 0.5, 0.0708], ["N", 0.1667, 0.8333, 0.0708], ["N", 0.0, 0.0, 0.0708], ["N", 0.1667, 0.3333, 0.0708], ["N", 0.3333, 0.6667, 0.0708], ["N", 0.3333, 0.1667, 0.0708], ["N", 0.5, 0.5, 0.0708], ["N", 0.6667, 0.8333, 0.0708], ["N", 0.5, 0.0, 0.0708], ["N", 0.6667, 0.3333, 0.0708], ["N", 0.8333, 0.6667, 0.0708], ["N", 0.8333, 0.1667, 0.0708], ["Ga", 0.0, 0.5, 0.1135], ["Ga", 0.1667, 0.8333, 0.1135], ["Ga", 0.0, 0.0, 0.1135], ["Ga", 0.1667, 0.3333, 0.1135], ["Ga", 0.3333, 0.6667, 0.1135], ["Ga", 0.3333, 0.1667, 0.1135], ["Ga", 0.5, 0.5, 0.1135], ["Ga", 0.6667, 0.8333, 0.1135], ["Ga", 0.5, 0.0, 0.1135], ["Ga", 0.6667, 0.3333, 0.1135], ["Ga", 0.8333, 0.6667, 0.1135], ["Ga", 0.8333, 0.1667, 0.1135], ["N", 0.1667, 0.6667, 0.1275], ["N", 0.3333, 1.0, 0.1275], ["N", 0.1667, 0.1667, 0.1275], ["N", 0.3333, 0.5, 0.1275], ["N", 0.5, 0.8333, 0.1275], ["N", 0.5, 0.3333, 0.1275], ["N", 0.6667, 0.6667, 0.1275], ["N", 0.8333, 1.0, 0.1275], ["N", 0.6667, 0.1667, 0.1275], ["N", 0.8333, 0.5, 0.1275], ["N", 0.0, 0.8333, 0.1275], ["N", 1.0, 0.3333, 0.1275], ["Ga", 0.1667, 0.6667, 0.1703], ["Ga", 0.3333, 1.0, 0.1703], ["Ga", 0.1667, 0.1667, 0.1703], ["Ga", 0.3333, 0.5, 0.1703], ["Ga", 0.5, 0.8333, 0.1703], ["Ga", 0.5, 0.3333, 0.1703], ["Ga", 0.6667, 0.6667, 0.1703], ["Ga", 0.8333, 1.0, 0.1703], ["Ga", 0.6667, 0.1667, 0.1703], ["Ga", 0.8333, 0.5, 0.1703], ["Ga", 0.0, 0.8333, 0.1703], ["Ga", 1.0, 0.3333, 0.1703], ["N", 0.0, 0.5, 0.1843], ["N", 0.1667, 0.8333, 0.1843], ["N", 0.0, 0.0, 0.1843], ["N", 0.1667, 0.3333, 0.1843], ["N", 0.3333, 0.6667, 0.1843], ["N", 0.3333, 0.1667, 0.1843], ["N", 0.5, 0.5, 0.1843], ["N", 0.6667, 0.8333, 0.1843], ["N", 0.5, 0.0, 0.1843], ["N", 0.6667, 0.3333, 0.1843], ["N", 0.8333, 0.6667, 0.1843], ["N", 0.8333, 0.1667, 0.1843], ["Ga", 0.0, 0.5, 0.2271], ["Ga", 0.1667, 0.8333, 0.2271], ["Ga", 0.0, 0.0, 0.2271], ["Ga", 0.1667, 0.3333, 0.2271], ["Ga", 0.3333, 0.6667, 0.2271], ["Ga", 0.3333, 0.1667, 0.2271], ["Ga", 0.5, 0.5, 0.2271], ["Ga", 0.6667, 0.8333, 0.2271], ["Ga", 0.5, 0.0, 0.2271], ["Ga", 0.6667, 0.3333, 0.2271], ["Ga", 0.8333, 0.6667, 0.2271], ["Ga", 0.8333, 0.1667, 0.2271], ["N", 0.1667, 0.6667, 0.2411], ["N", 0.3333, 1.0, 0.2411], ["N", 0.1667, 0.1667, 0.2411], ["N", 0.3333, 0.5, 0.2411], ["N", 0.5, 0.8333, 0.2411], ["N", 0.5, 0.3333, 0.2411], ["N", 0.6667, 0.6667, 0.2411], ["N", 0.8333, 1.0, 0.2411], ["N", 0.6667, 0.1667, 0.2411], ["N", 0.8333, 0.5, 0.2411], ["N", 0.0, 0.8333, 0.2411], ["N", 1.0, 0.3333, 0.2411], ["H", 0.3333, 1.0, 0.2634], ["H", 0.1667, 0.1667, 0.2634], ["H", 0.3333, 0.5, 0.2634], ["H", 0.5, 0.8333, 0.2634], ["H", 0.6667, 0.6667, 0.2634], ["H", 0.6667, 0.1667, 0.2634], ["H", 0.8333, 0.5, 0.2634], ["H", 0.0, 0.8333, 0.2634], ["H", 1.0, 0.3333, 0.2634], ["O", 0.4433, 0.1918, 0.8562], ["Al", 0.6361, 0.4834, 0.7383], ["Al", 0.8964, 0.8603, 0.895], ["Al", 0.1523, 0.1645, 0.671], ["O", 0.9366, 0.4293, 0.8574], ["O", 0.265, 0.0699, 0.763], ["Mg", 0.1671, 0.4847, 0.9443], ["Al", 0.2232, 0.173, 0.7852], ["Al", 0.7959, 0.4919, 0.6748], ["O", 0.3185, 0.384, 0.7016], ["O", 0.8092, 0.3499, 0.6982], ["O", 0.5937, 0.9076, 0.9182], ["O", 0.6537, 0.3317, 0.653], ["O", 0.5905, 0.3069, 0.749], ["Al", 0.907, 0.5537, 0.8758], ["Al", 0.0446, 0.1712, 0.7367], ["Al", 0.1972, 0.9243, 0.7395], ["O", 0.7993, 0.0268, 0.8443], ["O", 0.0368, 0.2366, 0.8617], ["Al", 0.452, 0.1631, 0.7707], ["Mg", 0.6413, 0.6381, 0.8655], ["O", 0.1868, 0.8733, 0.9604], ["Al", 0.4851, 0.8084, 0.6706], ["O", 0.946, 0.4862, 0.7452], ["O", 0.3594, 0.8366, 0.6958], ["O", 0.2594, 0.6173, 0.8507], ["O", 0.3161, 0.671, 0.9595], ["O", 0.198, 0.4466, 0.9055], ["Al", 0.4052, 0.6091, 0.8413], ["Al", 0.3667, 0.4791, 0.9015], ["O", 0.8473, 0.4798, 0.9105], ["Al", 0.4099, 0.0394, 0.8362], ["Mg", 0.5773, 0.3243, 0.8238], ["Al", 0.464, 0.8923, 0.7769], ["O", 0.5658, 0.5312, 0.9585], ["Mg", 0.7371, 0.2561, 0.927], ["Al", 0.3416, 0.4996, 0.6714], ["O", 0.733, 0.1462, 0.7473], ["O", 0.2521, 0.0573, 0.909], ["O", 0.3521, 0.527, 0.8044], ["O", 0.4607, 0.6421, 0.9191], ["O", 0.4026, 0.2907, 0.7937], ["O", 0.6271, 0.9418, 0.6983], ["O", 0.7773, 0.8159, 0.698], ["Al", 0.3169, 0.9615, 0.6734], ["O", 0.2587, 0.5512, 0.7504], ["O", 0.9249, 0.7687, 0.8059], ["Al", 0.4036, 0.199, 0.8935], ["O", 0.9661, 0.5155, 0.6525], ["O", 0.1725, 0.7511, 0.7427], ["O", 0.4636, 0.8082, 0.742], ["Mg", 0.86, 0.8115, 0.7674], ["Mg", 0.8062, 0.9778, 0.6717], ["Al", 0.3149, 0.431, 0.7379], ["Al", 0.6281, 0.7993, 0.7192], ["O", 0.4814, 0.4895, 0.6525], ["O", 0.4896, 0.4978, 0.7523], ["Mg", 0.9784, 0.1507, 0.8239], ["O", 0.7084, 0.8431, 0.7533], ["Mg", 0.487, 0.3323, 0.6746], ["Al", 0.933, 0.4195, 0.8199], ["O", 0.9828, 0.9065, 0.8617], ["Mg", 0.6534, 0.6546, 0.6725], ["O", 0.948, 0.288, 0.8024], ["Al", 0.7984, 0.5959, 0.8176], ["O", 0.6348, 0.8189, 0.6501], ["O", 0.183, 0.3265, 0.9598], ["O", 0.0092, 0.3002, 0.7269], ["O", 0.1761, 0.8157, 0.6532], ["O", 0.0042, 0.013, 0.6535], ["O", 0.726, 0.7187, 0.9032], ["Al", 0.6805, 0.2471, 0.726], ["O", 0.707, 0.3699, 0.9594], ["O", 0.4638, 0.9652, 0.9599], ["O", 0.954, 0.6472, 0.6978], ["O", 0.6281, 0.9594, 0.7945], ["O", 0.1512, 0.5708, 0.6978], ["O", 0.6452, 0.4772, 0.6994], ["Al", 0.8778, 0.1192, 0.8779], ["O", 0.3596, 0.1662, 0.9606], ["O", 0.0588, 0.0977, 0.7044], ["O", 0.4737, 0.9788, 0.6521], ["O", 0.8833, 0.678, 0.9627], ["Al", 0.5021, 0.9671, 0.7192], ["O", 0.5443, 0.1312, 0.7021], ["O", 0.091, 0.5738, 0.8066], ["Mg", 0.1682, 0.8607, 0.8918], ["O", 0.7077, 0.837, 0.9583], ["Mg", 0.9836, 0.8844, 0.6993], ["O", 0.3122, 0.1486, 0.6571], ["Al", 0.6274, 0.9264, 0.8341], ["O", 0.7923, 0.6144, 0.7521], ["Al", 0.3504, 0.0107, 0.9395], ["Al", 0.6207, 0.6827, 0.9353], ["Al", 0.1871, 0.7142, 0.8353], ["Al", 0.8682, 0.5235, 0.9472], ["O", 0.4356, 0.5047, 0.8651], ["Al", 0.056, 0.9083, 0.829], ["Al", 0.0216, 0.8444, 0.9503], ["O", 0.5001, 0.1268, 0.8043], ["Mg", 0.9142, 0.3123, 0.7636], ["Al", 0.9658, 0.656, 0.7388], ["O", 0.0732, 0.6984, 0.8648], ["O", 0.9326, 0.0716, 0.7653], ["Mg", 0.665, 0.1655, 0.6678], ["O", 0.9996, 0.8075, 0.9137], ["O", 0.8103, 0.138, 0.6526], ["O", 0.7835, 0.5824, 0.8561], ["O", 0.028, 0.0017, 0.9598], ["Al", 0.4691, 0.4745, 0.7914], ["O", 0.5259, 0.176, 0.9152], ["O", 0.3424, 0.8782, 0.911], ["Al", 0.0881, 0.6572, 0.6738], ["O", 0.618, 0.5322, 0.8113], ["Mg", 0.5531, 0.023, 0.8931], ["O", 0.0117, 0.8455, 0.741], ["O", 0.5073, 0.9684, 0.8508], ["O", 0.1903, 0.3306, 0.6536], ["O", 0.791, 0.6249, 0.6517], ["O", 0.8028, 0.1438, 0.9562], ["O", 0.3987, 0.3397, 0.911], ["Al", 0.4256, 0.8031, 0.9339], ["Al", 0.2438, 0.5914, 0.7887], ["O", 0.5752, 0.7506, 0.8397], ["O", 0.3356, 0.7698, 0.799], ["Mg", 0.5225, 0.3425, 0.944], ["Mg", 0.1945, 0.1736, 0.94], ["O", 0.4841, 0.6668, 0.696], ["O", 0.2019, 0.2743, 0.7576], ["O", 0.2155, 0.968, 0.7021], ["O", 0.4427, 0.0097, 0.7525], ["Mg", 0.1059, 0.4299, 0.8704], ["Al", 0.9877, 0.4306, 0.7123], ["Al", 0.2802, 0.6933, 0.7257], ["O", 0.7878, 0.4333, 0.8087], ["Al", 0.7587, 0.9945, 0.9344], ["O", 0.7614, 0.1567, 0.8954], ["O", 0.2267, 0.9051, 0.8321], ["O", 0.1028, 0.0731, 0.8114], ["Al", 0.754, 0.012, 0.766], ["O", 0.8847, 0.0083, 0.9068], ["O", 0.0042, 0.4986, 0.9601], ["O", 0.3407, 0.6491, 0.6519]]}, "structure_after_r2scan": {"lattice_angstrom": [[9.567, 5.524, 0.0], [-9.567, 5.524, 0.0], [0.0, 0.0, 45.751]], "sites_fractional": [["Ga", 0.9902, 0.4956, 0.6136], ["Ga", 0.1618, 0.8269, 0.6128], ["Ga", 0.9954, 0.9958, 0.6132], ["Ga", 0.1636, 0.3306, 0.6135], ["Ga", 0.3291, 0.6611, 0.6122], ["Ga", 0.3263, 0.1629, 0.6145], ["Ga", 0.4948, 0.4975, 0.6124], ["Ga", 0.6589, 0.8294, 0.6109], ["Ga", 0.4932, 0.9952, 0.6118], ["Ga", 0.6619, 0.3327, 0.6126], ["Ga", 0.8252, 0.6588, 0.6135], ["Ga", 0.8295, 0.1608, 0.6139], ["N", 0.1612, 0.6606, 0.5995], ["N", 0.3262, 0.9975, 0.5997], ["N", 0.1627, 0.1635, 0.5994], ["N", 0.3282, 0.4956, 0.5984], ["N", 0.4921, 0.8299, 0.5979], ["N", 0.4924, 0.3283, 0.5997], ["N", 0.6613, 0.6629, 0.5985], ["N", 0.8297, 0.9953, 0.5987], ["N", 0.6617, 0.1639, 0.5996], ["N", 0.8272, 0.4955, 0.5981], ["N", 0.995, 0.8275, 0.6003], ["N", 0.9964, 0.331, 0.6005], ["Ga", 0.1659, 0.6656, 0.5566], ["Ga", 0.3324, 0.0002, 0.5566], ["Ga", 0.1666, 0.1666, 0.5567], ["Ga", 0.3327, 0.4993, 0.5562], ["Ga", 0.4989, 0.8329, 0.5558], ["Ga", 0.4989, 0.3325, 0.5567], ["Ga", 0.6663, 0.6661, 0.5562], ["Ga", 0.8333, 0.9998, 0.5564], ["Ga", 0.6665, 0.1667, 0.5568], ["Ga", 0.8327, 0.4996, 0.5561], ["Ga", 0.999, 0.8325, 0.557], ["Ga", 0.9997, 0.3333, 0.5571], ["N", 0.0, 0.5, 0.5425], ["N", 0.1667, 0.8333, 0.5425], ["N", 0.0, 0.0, 0.5425], ["N", 0.1667, 0.3333, 0.5425], ["N", 0.3333, 0.6667, 0.5425], ["N", 0.3333, 0.1667, 0.5425], ["N", 0.5, 0.5, 0.5425], ["N", 0.6667, 0.8333, 0.5425], ["N", 0.5, 0.0, 0.5425], ["N", 0.6667, 0.3333, 0.5425], ["N", 0.8333, 0.6667, 0.5425], ["N", 0.8333, 0.1667, 0.5425], ["Ga", 0.0, 0.5, 0.4997], ["Ga", 0.1667, 0.8333, 0.4997], ["Ga", 0.0, 0.0, 0.4997], ["Ga", 0.1667, 0.3333, 0.4997], ["Ga", 0.3333, 0.6667, 0.4997], ["Ga", 0.3333, 0.1667, 0.4997], ["Ga", 0.5, 0.5, 0.4997], ["Ga", 0.6667, 0.8333, 0.4997], ["Ga", 0.5, 0.0, 0.4997], ["Ga", 0.6667, 0.3333, 0.4997], ["Ga", 0.8333, 0.6667, 0.4997], ["Ga", 0.8333, 0.1667, 0.4997], ["N", 0.1667, 0.6667, 0.4857], ["N", 0.3333, 1.0, 0.4857], ["N", 0.1667, 0.1667, 0.4857], ["N", 0.3333, 0.5, 0.4857], ["N", 0.5, 0.8333, 0.4857], ["N", 0.5, 0.3333, 0.4857], ["N", 0.6667, 0.6667, 0.4857], ["N", 0.8333, 1.0, 0.4857], ["N", 0.6667, 0.1667, 0.4857], ["N", 0.8333, 0.5, 0.4857], ["N", 0.0, 0.8333, 0.4857], ["N", 1.0, 0.3333, 0.4857], ["Ga", 0.1667, 0.6667, 0.443], ["Ga", 0.3333, 1.0, 0.443], ["Ga", 0.1667, 0.1667, 0.443], ["Ga", 0.3333, 0.5, 0.443], ["Ga", 0.5, 0.8333, 0.443], ["Ga", 0.5, 0.3333, 0.443], ["Ga", 0.6667, 0.6667, 0.443], ["Ga", 0.8333, 1.0, 0.443], ["Ga", 0.6667, 0.1667, 0.443], ["Ga", 0.8333, 0.5, 0.443], ["Ga", 0.0, 0.8333, 0.443], ["Ga", 1.0, 0.3333, 0.443], ["N", 0.0, 0.5, 0.429], ["N", 0.1667, 0.8333, 0.429], ["N", 0.0, 0.0, 0.429], ["N", 0.1667, 0.3333, 0.429], ["N", 0.3333, 0.6667, 0.429], ["N", 0.3333, 0.1667, 0.429], ["N", 0.5, 0.5, 0.429], ["N", 0.6667, 0.8333, 0.429], ["N", 0.5, 0.0, 0.429], ["N", 0.6667, 0.3333, 0.429], ["N", 0.8333, 0.6667, 0.429], ["N", 0.8333, 0.1667, 0.429], ["Ga", 0.0, 0.5, 0.3862], ["Ga", 0.1667, 0.8333, 0.3862], ["Ga", 0.0, 0.0, 0.3862], ["Ga", 0.1667, 0.3333, 0.3862], ["Ga", 0.3333, 0.6667, 0.3862], ["Ga", 0.3333, 0.1667, 0.3862], ["Ga", 0.5, 0.5, 0.3862], ["Ga", 0.6667, 0.8333, 0.3862], ["Ga", 0.5, 0.0, 0.3862], ["Ga", 0.6667, 0.3333, 0.3862], ["Ga", 0.8333, 0.6667, 0.3862], ["Ga", 0.8333, 0.1667, 0.3862], ["N", 0.1667, 0.6667, 0.3722], ["N", 0.3333, 1.0, 0.3722], ["N", 0.1667, 0.1667, 0.3722], ["N", 0.3333, 0.5, 0.3722], ["N", 0.5, 0.8333, 0.3722], ["N", 0.5, 0.3333, 0.3722], ["N", 0.6667, 0.6667, 0.3722], ["N", 0.8333, 1.0, 0.3722], ["N", 0.6667, 0.1667, 0.3722], ["N", 0.8333, 0.5, 0.3722], ["N", 0.0, 0.8333, 0.3722], ["N", 1.0, 0.3333, 0.3722], ["H", 0.3333, 1.0, 0.3499], ["H", 0.1667, 0.1667, 0.3499], ["H", 0.3333, 0.5, 0.3499], ["H", 0.5, 0.8333, 0.3499], ["H", 0.6667, 0.6667, 0.3499], ["H", 0.6667, 0.1667, 0.3499], ["H", 0.8333, 0.5, 0.3499], ["H", 0.0, 0.8333, 0.3499], ["H", 1.0, 0.3333, 0.3499], ["Ga", 0.0063, 0.5031, 0.0013], ["Ga", 0.1772, 0.8407, 0.0009], ["Ga", 0.0074, 0.0079, 0.0009], ["Ga", 0.1732, 0.3342, 0.9997], ["Ga", 0.3374, 0.673, 0.9995], ["Ga", 0.3395, 0.1681, 0.0015], ["Ga", 0.5102, 0.5104, 0.9986], ["Ga", 0.6766, 0.8385, 0.9995], ["Ga", 0.5017, 0.0001, 0.999], ["Ga", 0.6746, 0.3387, 0.0007], ["Ga", 0.8404, 0.671, 0.0034], ["Ga", 0.8343, 0.1685, 0.9968], ["N", 0.171, 0.6715, 0.0146], ["N", 0.3405, 0.004, 0.0156], ["N", 0.1742, 0.1704, 0.0149], ["N", 0.3409, 0.5061, 0.0131], ["N", 0.5081, 0.8364, 0.0133], ["N", 0.507, 0.3408, 0.0132], ["N", 0.6742, 0.6731, 0.0146], ["N", 0.8392, 0.0065, 0.0134], ["N", 0.669, 0.1688, 0.0129], ["N", 0.8392, 0.5029, 0.0153], ["N", 0.0076, 0.8398, 0.0149], ["N", 0.0022, 0.3326, 0.0132], ["Ga", 0.1673, 0.6675, 0.0569], ["Ga", 0.3344, 0.0004, 0.0572], ["Ga", 0.1676, 0.1673, 0.057], ["Ga", 0.3345, 0.5009, 0.0559], ["Ga", 0.501, 0.8338, 0.0561], ["Ga", 0.501, 0.3348, 0.0563], ["Ga", 0.6669, 0.6675, 0.0569], ["Ga", 0.8339, 0.0013, 0.0562], ["Ga", 0.6669, 0.1664, 0.0559], ["Ga", 0.8341, 0.4999, 0.0574], ["Ga", 0.0017, 0.8349, 0.0571], ["Ga", 0.9997, 0.3321, 0.056], ["N", 0.0, 0.5, 0.0708], ["N", 0.1667, 0.8333, 0.0708], ["N", 0.0, 0.0, 0.0708], ["N", 0.1667, 0.3333, 0.0708], ["N", 0.3333, 0.6667, 0.0708], ["N", 0.3333, 0.1667, 0.0708], ["N", 0.5, 0.5, 0.0708], ["N", 0.6667, 0.8333, 0.0708], ["N", 0.5, 0.0, 0.0708], ["N", 0.6667, 0.3333, 0.0708], ["N", 0.8333, 0.6667, 0.0708], ["N", 0.8333, 0.1667, 0.0708], ["Ga", 0.0, 0.5, 0.1135], ["Ga", 0.1667, 0.8333, 0.1135], ["Ga", 0.0, 0.0, 0.1135], ["Ga", 0.1667, 0.3333, 0.1135], ["Ga", 0.3333, 0.6667, 0.1135], ["Ga", 0.3333, 0.1667, 0.1135], ["Ga", 0.5, 0.5, 0.1135], ["Ga", 0.6667, 0.8333, 0.1135], ["Ga", 0.5, 0.0, 0.1135], ["Ga", 0.6667, 0.3333, 0.1135], ["Ga", 0.8333, 0.6667, 0.1135], ["Ga", 0.8333, 0.1667, 0.1135], ["N", 0.1667, 0.6667, 0.1275], ["N", 0.3333, 1.0, 0.1275], ["N", 0.1667, 0.1667, 0.1275], ["N", 0.3333, 0.5, 0.1275], ["N", 0.5, 0.8333, 0.1275], ["N", 0.5, 0.3333, 0.1275], ["N", 0.6667, 0.6667, 0.1275], ["N", 0.8333, 1.0, 0.1275], ["N", 0.6667, 0.1667, 0.1275], ["N", 0.8333, 0.5, 0.1275], ["N", 0.0, 0.8333, 0.1275], ["N", 1.0, 0.3333, 0.1275], ["Ga", 0.1667, 0.6667, 0.1703], ["Ga", 0.3333, 1.0, 0.1703], ["Ga", 0.1667, 0.1667, 0.1703], ["Ga", 0.3333, 0.5, 0.1703], ["Ga", 0.5, 0.8333, 0.1703], ["Ga", 0.5, 0.3333, 0.1703], ["Ga", 0.6667, 0.6667, 0.1703], ["Ga", 0.8333, 1.0, 0.1703], ["Ga", 0.6667, 0.1667, 0.1703], ["Ga", 0.8333, 0.5, 0.1703], ["Ga", 0.0, 0.8333, 0.1703], ["Ga", 1.0, 0.3333, 0.1703], ["N", 0.0, 0.5, 0.1843], ["N", 0.1667, 0.8333, 0.1843], ["N", 0.0, 0.0, 0.1843], ["N", 0.1667, 0.3333, 0.1843], ["N", 0.3333, 0.6667, 0.1843], ["N", 0.3333, 0.1667, 0.1843], ["N", 0.5, 0.5, 0.1843], ["N", 0.6667, 0.8333, 0.1843], ["N", 0.5, 0.0, 0.1843], ["N", 0.6667, 0.3333, 0.1843], ["N", 0.8333, 0.6667, 0.1843], ["N", 0.8333, 0.1667, 0.1843], ["Ga", 0.0, 0.5, 0.2271], ["Ga", 0.1667, 0.8333, 0.2271], ["Ga", 0.0, 0.0, 0.2271], ["Ga", 0.1667, 0.3333, 0.2271], ["Ga", 0.3333, 0.6667, 0.2271], ["Ga", 0.3333, 0.1667, 0.2271], ["Ga", 0.5, 0.5, 0.2271], ["Ga", 0.6667, 0.8333, 0.2271], ["Ga", 0.5, 0.0, 0.2271], ["Ga", 0.6667, 0.3333, 0.2271], ["Ga", 0.8333, 0.6667, 0.2271], ["Ga", 0.8333, 0.1667, 0.2271], ["N", 0.1667, 0.6667, 0.2411], ["N", 0.3333, 1.0, 0.2411], ["N", 0.1667, 0.1667, 0.2411], ["N", 0.3333, 0.5, 0.2411], ["N", 0.5, 0.8333, 0.2411], ["N", 0.5, 0.3333, 0.2411], ["N", 0.6667, 0.6667, 0.2411], ["N", 0.8333, 1.0, 0.2411], ["N", 0.6667, 0.1667, 0.2411], ["N", 0.8333, 0.5, 0.2411], ["N", 0.0, 0.8333, 0.2411], ["N", 1.0, 0.3333, 0.2411], ["H", 0.3333, 1.0, 0.2634], ["H", 0.1667, 0.1667, 0.2634], ["H", 0.3333, 0.5, 0.2634], ["H", 0.5, 0.8333, 0.2634], ["H", 0.6667, 0.6667, 0.2634], ["H", 0.6667, 0.1667, 0.2634], ["H", 0.8333, 0.5, 0.2634], ["H", 0.0, 0.8333, 0.2634], ["H", 1.0, 0.3333, 0.2634], ["O", 0.4333, 0.1912, 0.8565], ["Al", 0.6319, 0.4864, 0.7388], ["Al", 0.8877, 0.8623, 0.8952], ["Al", 0.1528, 0.1647, 0.6708], ["O", 0.9293, 0.4326, 0.8568], ["O", 0.2553, 0.0751, 0.7635], ["Mg", 0.1619, 0.4866, 0.9448], ["Al", 0.2145, 0.1782, 0.7856], ["Al", 0.7961, 0.4952, 0.6754], ["O", 0.3208, 0.3907, 0.7023], ["O", 0.8063, 0.3547, 0.6988], ["O", 0.5857, 0.91, 0.9183], ["O", 0.6546, 0.3348, 0.6533], ["O", 0.582, 0.3082, 0.7491], ["Al", 0.8995, 0.5543, 0.876], ["Al", 0.0466, 0.1785, 0.7352], ["Al", 0.2018, 0.9265, 0.7407], ["O", 0.7914, 0.0335, 0.8449], ["O", 0.0309, 0.2389, 0.8635], ["Al", 0.4417, 0.1667, 0.7705], ["Mg", 0.6331, 0.6414, 0.8654], ["O", 0.1817, 0.8768, 0.9609], ["Al", 0.4887, 0.8124, 0.6714], ["O", 0.9454, 0.4828, 0.7464], ["O", 0.365, 0.8415, 0.6969], ["O", 0.252, 0.6228, 0.8513], ["O", 0.3104, 0.6742, 0.9602], ["O", 0.1902, 0.4513, 0.9058], ["Al", 0.3979, 0.6154, 0.8415], ["Al", 0.3582, 0.4822, 0.9016], ["O", 0.8439, 0.4819, 0.9109], ["Al", 0.3991, 0.0395, 0.8361], ["Mg", 0.5691, 0.3244, 0.8242], ["Al", 0.4576, 0.9015, 0.7777], ["O", 0.5606, 0.5328, 0.959], ["Mg", 0.7317, 0.2581, 0.9278], ["Al", 0.343, 0.5015, 0.6719], ["O", 0.7135, 0.1381, 0.7461], ["O", 0.2448, 0.0601, 0.9099], ["O", 0.3443, 0.5319, 0.805], ["O", 0.452, 0.6434, 0.9201], ["O", 0.3949, 0.2941, 0.7944], ["O", 0.6306, 0.9461, 0.6987], ["O", 0.7815, 0.8199, 0.6987], ["Al", 0.3202, 0.9609, 0.6749], ["O", 0.2601, 0.5586, 0.7509], ["O", 0.9153, 0.769, 0.8071], ["Al", 0.3946, 0.2015, 0.8937], ["O", 0.9667, 0.5185, 0.6531], ["O", 0.1719, 0.7508, 0.744], ["O", 0.4685, 0.8187, 0.7433], ["Mg", 0.8549, 0.8028, 0.7679], ["Mg", 0.8094, 0.9807, 0.6721], ["Al", 0.3154, 0.4386, 0.7384], ["Al", 0.6327, 0.8044, 0.7197], ["O", 0.4828, 0.4918, 0.6531], ["O", 0.4881, 0.503, 0.7534], ["Mg", 0.9724, 0.1584, 0.8253], ["O", 0.7133, 0.8467, 0.754], ["Mg", 0.4877, 0.3341, 0.675], ["Al", 0.9258, 0.4261, 0.8191], ["O", 0.9715, 0.9086, 0.8619], ["Mg", 0.6547, 0.6579, 0.6733], ["O", 0.9475, 0.2968, 0.803], ["Al", 0.7883, 0.5968, 0.8187], ["O", 0.6375, 0.8217, 0.6506], ["O", 0.1774, 0.3278, 0.9604], ["O", 0.0075, 0.3021, 0.7238], ["O", 0.1789, 0.8178, 0.6539], ["O", 0.0044, 0.0166, 0.6533], ["O", 0.7176, 0.7202, 0.9035], ["Al", 0.6757, 0.253, 0.7261], ["O", 0.7024, 0.3724, 0.9599], ["O", 0.4585, 0.9681, 0.9603], ["O", 0.9533, 0.6455, 0.699], ["O", 0.6234, 0.965, 0.7946], ["O", 0.1529, 0.5774, 0.6986], ["O", 0.6445, 0.4807, 0.6999], ["Al", 0.8698, 0.122, 0.8787], ["O", 0.3544, 0.1688, 0.9612], ["O", 0.064, 0.0985, 0.7045], ["O", 0.4753, 0.9791, 0.6527], ["O", 0.881, 0.6798, 0.9633], ["Al", 0.5093, 0.9759, 0.7205], ["O", 0.5411, 0.1347, 0.702], ["O", 0.0845, 0.583, 0.8068], ["Mg", 0.1611, 0.8633, 0.8924], ["O", 0.6983, 0.837, 0.9586], ["Mg", 0.9877, 0.8854, 0.701], ["O", 0.3126, 0.1517, 0.6575], ["Al", 0.6206, 0.9318, 0.8341], ["O", 0.7908, 0.6113, 0.7528], ["Al", 0.345, 0.0138, 0.9399], ["Al", 0.6127, 0.683, 0.9355], ["Al", 0.1768, 0.7169, 0.836], ["Al", 0.8643, 0.5253, 0.9475], ["O", 0.4265, 0.5096, 0.8654], ["Al", 0.0459, 0.9119, 0.8293], ["Al", 0.0165, 0.8473, 0.9506], ["O", 0.4875, 0.1237, 0.8038], ["Mg", 0.9172, 0.2992, 0.7628], ["Al", 0.9666, 0.6546, 0.7403], ["O", 0.0657, 0.7002, 0.8661], ["O", 0.9268, 0.0988, 0.7639], ["Mg", 0.667, 0.1688, 0.6685], ["O", 0.9925, 0.8122, 0.9141], ["O", 0.8107, 0.1399, 0.653], ["O", 0.7748, 0.583, 0.8572], ["O", 0.0222, 0.0033, 0.9606], ["Al", 0.4618, 0.4787, 0.7924], ["O", 0.5173, 0.179, 0.9157], ["O", 0.3345, 0.8803, 0.9116], ["Al", 0.0878, 0.6606, 0.6745], ["O", 0.6091, 0.5371, 0.8128], ["Mg", 0.5466, 0.0271, 0.8932], ["O", 0.0128, 0.8447, 0.7427], ["O", 0.4999, 0.9728, 0.8509], ["O", 0.1921, 0.3321, 0.6539], ["O", 0.793, 0.629, 0.6524], ["O", 0.7949, 0.1425, 0.9571], ["O", 0.3913, 0.343, 0.9112], ["Al", 0.4183, 0.8041, 0.9339], ["Al", 0.2381, 0.5993, 0.7889], ["O", 0.5679, 0.7566, 0.8405], ["O", 0.3316, 0.7769, 0.7998], ["Mg", 0.5168, 0.3446, 0.944], ["Mg", 0.1876, 0.175, 0.9402], ["O", 0.489, 0.6721, 0.697], ["O", 0.1981, 0.2822, 0.7577], ["O", 0.2138, 0.9643, 0.7028], ["O", 0.4246, 0.0085, 0.7519], ["Mg", 0.0985, 0.4336, 0.8704], ["Al", 0.9868, 0.4366, 0.7124], ["Al", 0.2833, 0.7, 0.7263], ["O", 0.7764, 0.4349, 0.8094], ["Al", 0.7493, 0.9945, 0.9347], ["O", 0.7541, 0.1604, 0.8961], ["O", 0.2155, 0.9073, 0.8328], ["O", 0.0916, 0.0762, 0.8114], ["Al", 0.7457, 0.0119, 0.7657], ["O", 0.8754, 0.0094, 0.9075], ["O", 0.9983, 0.4985, 0.9608], ["O", 0.3444, 0.6517, 0.6526]]}, "definitions": "The barrier for holes is the channel's valence edge less the insulator's, and that for electrons is the insulator's conduction edge less the channel's. By our own rule, the glass's valence edge passes over one filled level for every 20 anions, which in oxides usually puts it 0.2 to 0.7 eV under the highest, and with nitrogen can put it further. Its conduction edge passes over up to as many empty levels that are spread over fewer than ten atoms.", "run_times": ["r²SCAN and HSE06 on the channel's crystal (4 atoms): 11 s on 16 vCPUs (Intel Xeon).", "melt, quench and vibrations of the glass with PET-MAD, 6 runs (127 atoms): 1,155 to 2,069 s each on 4 vCPUs (AMD EPYC, Intel Xeon).", "r²SCAN relaxation of the glass in the DFT code, 6 runs (127 atoms): 81 to 301 s each on 16 vCPUs (AMD EPYC, Intel Xeon).", "levels of the glass in the DFT code, once with HSE06 and twice with dielectric-dependent PBE0, 6 runs (127 atoms): 262 to 543 s each on 16 vCPUs (Intel Xeon).", "melt and quench of the insulator on the channel with PET-MAD, 10 runs (311 atoms): 880 to 2,045 s each on 16 vCPUs (AMD EPYC, Intel Xeon).", "r²SCAN relaxation of the stack in the DFT code, 10 runs (401 atoms): 300 to 602 s each on 16 vCPUs (AMD EPYC, Intel Xeon)."]}